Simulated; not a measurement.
{"formula": "PaPu2O8", "space_group": "P1", "property": "band gap", "method": {"name": "HSE06, without phonons or spin–orbit coupling", "program": "dft", "known_error": "We have no test on such magnets, and in our tests on four magnetic dioxides of actinides HSE06 missed the measured gap by 0.3 eV on average."}, "notes": ["The least direct gap is taken within one spin.", "HSE06 with spin–orbit coupling isn't set up here for magnets.", "Spin–orbit coupling, which is left out, splits a partly filled f shell, and may change this gap markedly.", "Coordinates of k are in the reciprocal axes of the conventional cell.", "The remaining notes are on the crystal's structure and ground state.", "Few compounds of Pa have been made, so a missing competing phase is likelier than usual.", "A partly filled 5f shell has several states in r²SCAN, and a calculation can end in one that is up to 0.1 eV per atom above the lowest, with another gap and another ranking of the magnetic orders.", "r²SCAN puts the filled 5f levels of plutonium too high and the empty ones too low, so the real gap may be much wider than r²SCAN's, as it was by 1.5 to 2 eV in our tests of three dioxides.", "The ground state's two gaps alone don't show whether spin–orbit coupling has inverted the bands.", "r²SCAN can choose the wrong magnetic order, or give one to a crystal that really has none."], "caution": "The crystal's structure or ground state is in some doubt; see the notes after the results.", "structure": {"cell": {"a": 4.159, "b": 5.735, "c": 7.957, "alpha": 97.28, "beta": 91.98, "gamma": 109.3}, "sites": [["Pa", "1a", 0, 0, 0], ["Pu", "1a", 0.3839, 0.6996, 0.308], ["Pu", "1a", 0.7651, 0.3903, 0.6249], ["O", "1a", 0.2324, 0.4005, 0.1531], ["O", "1a", 0.2691, 0.4104, 0.5938], ["O", "1a", 0.481, 0.941, 0.0565], ["O", "1a", 0.535, -0.0071, 0.46], ["O", "1a", 0.7351, 0.2341, 0.8158], ["O", "1a", 0.8181, 0.5487, 0.432], ["O", "1a", 0.9115, 0.7497, 0.7866], ["O", "1a", 0.9303, 0.8133, 0.2065]], "relaxed_in": "r²SCAN", "starting_structure": "a calculated one from the Alexandria database"}, "values": {"band_gap_eV": 2.36, "gap_type": "indirect, but nearly direct", "valence_top_at": "zone-boundary point k = (0.5, 0, −0.5)", "conduction_bottom_at": "zone-boundary point k = (0.5, −0.5, 0)", "least_direct_gap_eV": 2.37, "least_direct_gap_at": "zone-boundary point k = (0.5, 0, −0.5)", "band_gap_with_spin_orbit_eV": null}, "ground_state": {"method": "r²SCAN", "program": "dft", "energy_above_hull_meV_per_atom": 110, "band_gap_eV": 0.62, "band_gap_with_spin_orbit_eV": 0.38, "magnetic_order": "ferromagnetic", "kind_of_order_is_decided_in_this_method": false}, "notes_on_the_results": {"notes": ["Both edges belong to the majority spin.", "The remaining notes are on the crystal's structure and ground state.", "The ground state's moments on plutonium are the spins alone, without the orbital moments that spin–orbit coupling brings. The real moments on plutonium, and their order, may be quite different, or they may vanish.", "The magnetic order is undecided, since the lowest states are too close to rank with confidence.", "The gap depends on the order: in r²SCAN and on the same k-points, another state, with opposed spins and no net moment, has a gap that is 0.05 eV wider."]}, "run_times": {"this_property": ["HSE06 single point with band energies, 2 runs (11 atoms, 48 k-points, bands at 3 k-points, spin-polarised): 6.5 to 8.6 min each on 16 vCPUs (Intel Xeon).", "PBEsol+U single point, 2 runs (11 atoms, 18 k-points, spin-polarised): 25 to 39 s each on 4 vCPUs (Intel Xeon).", "PBEsol+U search for the lowest filling of the orbitals (11 atoms, 18 k-points, spin-polarised, light settings): 78 s on 4 vCPUs (Intel Xeon).", "Together these used 4.2 vCPU-hours."]}}